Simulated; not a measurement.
{"material": "5 layers of BN, stacked as Ab Bc Ab Bc Ab", "series": ["5 layers of BN: the stacking changes", "BN in alternating (ABA) stacking: the number of layers changes"], "method": "Plane-wave PAW DFT in VASP, with static nuclei and a dipole correction, for a free-standing stack. It's relaxed in r²SCAN+rVV10 at 550 eV and 15×15 k-points, and again in each of rev-vdW-DF2, optB86b-vdW and LDA, on that method's own lattice. The lattice is the lone layer's. HSE06-D3(BJ) gives single points on the r²SCAN+rVV10 structures, at 450 eV and 12×12 k-points. Levels are generalised Kohn–Sham ones, on the mesh and the lines of symmetry, or for HSE06 on its mesh and at the main method's edges and valleys. Spin–orbit coupling is left out unless it's named, and starts with spin were tried in r²SCAN+rVV10. Each layer's type of structure is assumed, and it may never have been made in that form. The stacking is chosen, and keeps its threefold symmetry. It needn't be the lowest. The FFT grids are set by hand, so that compared runs share them, and VASP warns wherever one is under its accurate size.", "definitions": "A stacking's letters are its planes' sites from the bottom, with capitals for the anions and a space between layers. Two layers are parallel if the sites run the same way from the first plane of each to its second. The binding energy is against the layers alone on the same lattice, per area of one interface, and a spacing is between the facing planes of atoms. The potential's step is the electrostatic potential in the vacuum above less that below, and so is positive where the dipole points up. An electron's vacuum level is that much higher below than above. The polarisation is the dipole per area, which is ε₀ times the step. The moved electrons are those that cross the middle of a gap as the layers are put together.", "known_errors": ["Against measurements, r²SCAN+rVV10's mean absolute error, as a share of their mean, is 16% for the steps of BN's and four dichalcogenides' parallel stacks of 2 to 6 layers (chiefly Wang et al., arXiv:2108.07659, and Cao et al., arXiv:2407.20303; 14 values, mostly too low; 18% in changes between like cases, with 13 of 16 the right way; mark met); 0.3% for hexagonal layers' lattice constants, against their bulk crystals' (11 values, mostly too high; 2.2% in changes between like cases, with 53 of 53 the right way; mark met); 1.6% for the distances between layers' middles, against their bulk crystals' (13 values, mostly too high; 3.4% in changes between like cases, with 67 of 67 the right way; mark met). The marks are our own, and were set beforehand.", "r²SCAN+rVV10's steps are 10% off measured ones in bilayers and 20% in thicker stacks, for BN and dichalcogenides. It puts MoS₂'s above those of WS₂, MoSe₂ and WSe₂, where the one study of all four puts it lowest.", "The LDA has no long-range dispersion. Its binding energies in an early sample of bilayers differ from r²SCAN+rVV10's by 34% (144 cases, mostly below, and 50% at worst).", "Band edges and gaps weren't checked against measurements. These methods' gaps, HSE06's included, are usually under a free layer's quasiparticle gap."], "layers": [{"layer": "BN", "structure": "a flat honeycomb", "r²SCAN+rVV10": {"own_lattice_constant_A": 2.498, "strain_percent": 0.0, "size_of_its_own_step_V": 0.0}}], "each_layer_against_the_one_below": ["parallel", "parallel", "parallel", "parallel"], "lattice_constant_A": {"r²SCAN+rVV10": 2.498, "rev-vdW-DF2": 2.509, "optB86b-vdW": 2.51, "LDA": 2.489}, "binding_energy_meV_per_A2": {"r²SCAN+rVV10": 21.54, "LDA": 10.3}, "spacings_from_the_bottom_A": {"r²SCAN+rVV10": [3.276, 3.261, 3.261, 3.276], "rev-vdW-DF2": [3.272, 3.259, 3.259, 3.272], "optB86b-vdW": [3.258, 3.247, 3.247, 3.258], "LDA": [3.226, 3.228, 3.228, 3.226]}, "potential's_step_mV": {"r²SCAN+rVV10": 0.0, "rev-vdW-DF2": 0.0, "optB86b-vdW": 0.0, "LDA": 0.0, "HSE06-D3(BJ)": 0.0}, "methods_agree_on_its_sign": "too small to tell", "polarisation_pC_per_m": {"r²SCAN+rVV10": 0.0, "rev-vdW-DF2": 0.0, "optB86b-vdW": 0.0, "LDA": 0.0, "HSE06-D3(BJ)": 0.0}, "rise_of_the_mean_potential_at_the_atoms_from_each_layer_to_the_next_mV": {"r²SCAN+rVV10": [139.1, -114.6, 114.6, -139.1], "rev-vdW-DF2": [156.9, -128.7, 128.7, -156.9], "rev-vdW-DF2 with spin–orbit coupling": [157.0, -128.7, 128.7, -157.0], "optB86b-vdW": [157.0, -133.0, 133.0, -157.0], "LDA": [157.6, -136.5, 136.5, -157.6], "HSE06": [129.8, -110.0, 110.0, -129.8]}, "electrons_moved_up_across_each_gap_1e12_per_cm2": {"r²SCAN+rVV10": [-3.29, 3.26, -3.26, 3.29]}, "gap_eV": {"r²SCAN+rVV10": 4.918, "rev-vdW-DF2": 4.296, "rev-vdW-DF2 with spin–orbit coupling": 4.296, "optB86b-vdW": 4.31, "LDA": 4.185, "HSE06": 5.658}, "valence_and_conduction_edges_against_the_vacuum_above_eV": {"r²SCAN+rVV10": [-6.091, -1.174], "rev-vdW-DF2": [-6.036, -1.741], "rev-vdW-DF2 with spin–orbit coupling": [-6.036, -1.741], "optB86b-vdW": [-6.006, -1.696], "LDA": [-6.134, -1.949], "HSE06": [-6.621, -0.963]}, "their_places": {"r²SCAN+rVV10": ["K, with 48%, 0%, 4%, 0% and 48% on the layers from the bottom", "M, with 4%, 31%, 30%, 31% and 4% on the layers from the bottom"], "rev-vdW-DF2 with spin–orbit coupling": ["K, with 48%, 0%, 4%, 0% and 48% on the layers from the bottom", "M, with 4%, 32%, 29%, 32% and 4% on the layers from the bottom"], "HSE06": ["K, with 47%, 0%, 5%, 0% and 47% on the layers from the bottom", "M, with 4%, 30%, 30%, 30% and 4% on the layers from the bottom"]}, "r²SCAN+rVV10_structure": {"cell_A": [[2.1632, -1.2489, 0.0], [2.1632, 1.2489, 0.0], [0.0, 0.0, 27.0]], "fractional_positions": {"N": "0.0000 0.0000 0.2578; 0.3333 0.3333 0.3792; 0.0000 0.0000 0.5000; 0.3333 0.3333 0.6208; 0.0000 0.0000 0.7422", "B": "0.3333 0.3333 0.2579; 0.6667 0.6667 0.3792; 0.3333 0.3333 0.5000; 0.6667 0.6667 0.6208; 0.3333 0.3333 0.7421"}}, "run_times": ["r²SCAN+rVV10 relaxation in VASP, 3 runs (2 atoms): 38 to 86 s each on 8 vCPUs (AMD EPYC).", "r²SCAN+rVV10 relaxation in VASP (10 atoms): 373 s on 16 vCPUs (Intel Xeon).", "r²SCAN+rVV10 single point and bands in VASP (10 atoms): 198 s on 32 vCPUs (Intel Xeon).", "rev-vdW-DF2 relaxation in VASP, 3 runs (2 to 10 atoms): 40 to 336 s each on 8 vCPUs (AMD EPYC).", "rev-vdW-DF2 single point and bands in VASP (10 atoms): 94 s on 16 vCPUs (AMD EPYC).", "rev-vdW-DF2 single point and bands with spin–orbit coupling in VASP (10 atoms): 308 s on 32 vCPUs (Intel Xeon).", "optB86b-vdW relaxation in VASP, 3 runs (2 to 10 atoms): 53 to 276 s each on 8 vCPUs (AMD EPYC).", "optB86b-vdW single point and bands in VASP (10 atoms): 133 s on 16 vCPUs (AMD EPYC).", "LDA relaxation in VASP, 3 runs (2 to 10 atoms): 17 to 233 s each on 8 vCPUs (AMD EPYC).", "LDA single point and bands in VASP (10 atoms): 62 s on 16 vCPUs (AMD EPYC).", "r²SCAN+rVV10 single points with spin in VASP (10 atoms): 442 s on 16 vCPUs (Intel Xeon).", "r²SCAN+rVV10 single points of the layers, together and alone, in VASP (10 atoms): 362 s on 16 vCPUs (AMD EPYC).", "HSE06-D3(BJ) single point in VASP (10 atoms): 482 s on 32 vCPUs (AMD EPYC)."]}